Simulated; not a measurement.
{"formula": "Ba2HfS4", "space_group": "P2_1/m", "property": "band gap", "method": {"name": "HSE06, without phonons or spin–orbit coupling, but for the values that name the coupling", "program": "dft", "known_error": "In our tests on 150 semiconductors to which it gave 1 to 4 eV, HSE06 missed the measured gap by 0.3 eV on average, and was up to about 1 eV too narrow in ionic ones."}, "notes": ["The change that spin–orbit coupling makes to the gap is from HSE06 made self-consistent with it.", "Coordinates of k are in the reciprocal axes of the conventional cell."], "values": {"band_gap_eV": 3.44, "gap_type": "direct", "valence_top_at": "zone-boundary point k = (0.5, 0, 0)", "conduction_bottom_at": "zone-boundary point k = (0.5, 0, 0)", "least_direct_gap_eV": 3.44, "band_gap_with_spin_orbit_eV": 3.44, "least_direct_gap_with_spin_orbit_eV": 3.44}, "structure": {"cell": {"a": 7.15, "b": 6.942, "c": 8.874, "beta": 109.12}, "sites": [["Ba", "2e", 0.2082, 0.25, 0.0475], ["Ba", "2e", 0.2801, 0.25, 0.5693], ["Hf", "2e", 0.7716, 0.25, 0.2027], ["S", "2e", 0.5702, 0.25, 0.3689], ["S", "2e", 0.5964, 0.25, 0.9249], ["S", "4f", 0.0016, 0.008, 0.7342]], "relaxed_in": "r²SCAN+rVV10", "starting_structure": "a calculated one from the Alexandria database"}, "ground_state": {"method": "r²SCAN+rVV10", "program": "dft", "energy_above_hull_meV_per_atom": 100, "band_gap_eV": 2.86, "band_gap_with_spin_orbit_eV": 2.86, "magnetic_order": "none"}, "notes_on_the_results": {"notes": ["The remaining notes are on the crystal's structure and ground state.", "Another structure of this formula, one from the Materials Project in space group I4/mmm, lies 98 meV per atom below the crystal."]}, "run_times": {"this_property": ["HSE06 single point with band energies, 2 runs (14 atoms): 26 s (12 k-points, bands at 1 k-point) and 34 s (24 k-points, bands at 4 k-points) on 16 vCPUs.", "HSE06+SOC single point with band energies (14 atoms, 12 k-points, bands at 1 k-point): 45 s on 32 vCPUs (AMD EPYC).", "Together these used 40 vCPU-minutes."]}}